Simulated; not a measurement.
{"material": "amorphous Si₀.₆Zr₀.₄O₂ on GaAs", "family": "amorphous insulators on silicon, germanium and other cubic channels", "design": {"channel": "GaAs", "host": "Si", "guest": "Zr", "share": 0.4, "nitrogen": 0}, "what": "one periodic stack of amorphous Si₀.₆Zr₀.₄O₂ and GaAs(001), with two interfaces", "formula": "Ga48Zr18As40O102Si27", "method": "A stack is periodic, with two abrupt interfaces on GaAs(001), and has no native oxide, interlayer, hydrogen or fixed charge. Both of the channel's faces end in Ga. The insulator has just enough extra anions to take the electrons of the faces' cut bonds. The insulator was melted and quenched between the faces by the learned potential PET-MAD, with every mass set to 25 u, under restraints that keep the channel whole, its back bonds free of anions, the anions apart and the film unpolarised. Then r²SCAN relaxed it for up to about eight steps at one k-point, with the channel's inner planes held, and lined up the two sides by the potentials at their atoms. The insulator's edges are medians over 6 cells of the glass alone, which PET-MAD quenched and r²SCAN relaxed. They are from PBE0 with 1/ε∞ of exact exchange, in one snapshot of PET-MAD's zero-point and 300 K vibrations. The channel's edges are HSE06's at r²SCAN's lattice, with the valence edge raised as spin–orbit coupling raises r²SCAN's. The code is our DFT code, but for the channel's lattice and spin–orbit shift and the glass's ε∞, which are VASP's.", "check_against_measurements": {"summary": "This method failed its check, against internal photoemission from one group on 12 channels and photoemission from seven groups on silicon. Between channels, a change in the insulator's conduction edge over the channel's valence edge was 0.68 eV off (root mean square), where 0.5 was allowed and predicting no change gives 0.70. A change of insulator was 0.69 eV off for electrons, against 0.64, and 0.87 for holes, against 0.92. Without silica, both were about twice as far off as predicting no change. Against internal photoemission, the conduction edges of insulators other than silica lay 0.5 eV too low on silicon, on average, and 0.5 eV too high on germanium. Barriers for holes were 0.7 eV too high on average, and Al₂O₃'s and HfO₂'s on silicon 0.9 to 2.3 eV too high. Nine of the alloy channels weren't compared, SiGe among them. The channel's gap, which the barrier for electrons subtracts, is unchecked, as are the density, the permittivity and the bonds.", "properties": {}}, "caveats": ["The potential feels no long-range field, and it sets where the ions near the interface end up, and so the interface's dipole. Melting eight pairs again in r²SCAN moved their mean barriers by up to 0.7 eV, and the standard errors leave that out.", "A stack has a gap if r²SCAN gives it over 0.3 eV at its one k-point. The others are averaged in, and the mean is unsound if they are the majority.", "By our own rule, a cell is partly crystallised if its cations' strongest Bragg peak is over half a perfect crystal's. Glassy ones have 0.15 to 0.4 of it, and some lie between.", "The hybrid's gaps of these glasses can miss those of real films by about 2 eV either way. Silica's is 9.9 eV against a measured 8.9 (Afanas'ev and Stesmans, 2000)."], "this_stack": {"electron_barrier_ev": 2.616, "hole_barrier_ev": 3.909, "r2scan_gap_at_one_k_point_ev": 1.819}, "mean_of_all_stacks": {"electron_barrier_ev": 2.834, "hole_barrier_ev": 3.685, "percent_with_a_gap": 100.0}, "partly_crystallised": false, "strongest_bragg_peak_of_the_cations": 0.173, "mean_atom_of_the_channel_faces": {"bonds_to_insulator_anions": 2.0, "bonds_to_insulator_cations": 0.0, "bonds_along_the_face": 0.0, "share_with_under_four_bonds": 0.0}, "largest_force_left_ev_angstrom": 0.083, "quench_ps": 13.8, "structure_from_learned_potential": {"lattice_angstrom": [[11.336, 0.0, 0.0], [0.0, 11.336, 0.0], [0.0, 0.0, 32.18]], "sites_fractional": [["Ga", 0.0053, 0.9877, 0.4533], ["Ga", 0.3063, 0.3073, 0.4446], ["Ga", 0.0091, 0.5339, 0.4322], ["Ga", 0.2315, 0.7351, 0.4442], ["Ga", 0.5216, 0.047, 0.4439], ["Ga", 0.7445, 0.2498, 0.4363], ["Ga", 0.513, 0.5081, 0.4334], ["Ga", 0.7262, 0.7183, 0.4432], ["As", 0.1342, 0.3818, 0.4018], ["As", 0.3818, 0.1456, 0.3973], ["As", 0.1317, 0.885, 0.401], ["As", 0.374, 0.6342, 0.397], ["As", 0.6309, 0.3771, 0.3907], ["As", 0.8859, 0.1196, 0.4028], ["As", 0.6225, 0.8807, 0.4051], ["As", 0.8687, 0.6389, 0.3905], ["Ga", 0.004, 0.249, 0.3558], ["Ga", 0.2537, 0.0087, 0.3549], ["Ga", 0.0076, 0.7621, 0.3526], ["Ga", 0.2531, 0.5033, 0.353], ["Ga", 0.5035, 0.2537, 0.3496], ["Ga", 0.7543, 0.9998, 0.3563], ["Ga", 0.5013, 0.7584, 0.3544], ["Ga", 0.7537, 0.504, 0.3494], ["As", 0.125, 0.125, 0.3083], ["As", 0.375, 0.375, 0.3083], ["As", 0.125, 0.625, 0.3083], ["As", 0.375, 0.875, 0.3083], ["As", 0.625, 0.125, 0.3083], ["As", 0.875, 0.375, 0.3083], ["As", 0.625, 0.625, 0.3083], ["As", 0.875, 0.875, 0.3083], ["Ga", 0.0, 0.0, 0.2642], ["Ga", 0.25, 0.25, 0.2642], ["Ga", 0.0, 0.5, 0.2642], ["Ga", 0.25, 0.75, 0.2642], ["Ga", 0.5, 0.0, 0.2642], ["Ga", 0.75, 0.25, 0.2642], ["Ga", 0.5, 0.5, 0.2642], ["Ga", 0.75, 0.75, 0.2642], ["As", 0.125, 0.375, 0.2202], ["As", 0.375, 0.125, 0.2202], ["As", 0.125, 0.875, 0.2202], ["As", 0.375, 0.625, 0.2202], ["As", 0.625, 0.375, 0.2202], ["As", 0.875, 0.125, 0.2202], ["As", 0.625, 0.875, 0.2202], ["As", 0.875, 0.625, 0.2202], ["Ga", 0.0, 0.25, 0.1761], ["Ga", 0.25, 0.0, 0.1761], ["Ga", 0.0, 0.75, 0.1761], ["Ga", 0.25, 0.5, 0.1761], ["Ga", 0.5, 0.25, 0.1761], ["Ga", 0.75, 0.0, 0.1761], ["Ga", 0.5, 0.75, 0.1761], ["Ga", 0.75, 0.5, 0.1761], ["As", 0.125, 0.125, 0.1321], ["As", 0.375, 0.375, 0.1321], ["As", 0.125, 0.625, 0.1321], ["As", 0.375, 0.875, 0.1321], ["As", 0.625, 0.125, 0.1321], ["As", 0.875, 0.375, 0.1321], ["As", 0.625, 0.625, 0.1321], ["As", 0.875, 0.875, 0.1321], ["Ga", 0.0023, 0.9964, 0.0868], ["Ga", 0.2511, 0.2458, 0.0875], ["Ga", 0.0042, 0.4996, 0.0871], ["Ga", 0.2583, 0.7419, 0.0854], ["Ga", 0.4986, 0.9998, 0.0892], ["Ga", 0.7529, 0.2492, 0.0895], ["Ga", 0.5017, 0.5013, 0.0864], ["Ga", 0.7532, 0.748, 0.0869], ["As", 0.1337, 0.3753, 0.0435], ["As", 0.3767, 0.1205, 0.0436], ["As", 0.1259, 0.8644, 0.0418], ["As", 0.3953, 0.6292, 0.0369], ["As", 0.6306, 0.3724, 0.0461], ["As", 0.8798, 0.1306, 0.045], ["As", 0.6317, 0.8853, 0.046], ["As", 0.8819, 0.6258, 0.0414], ["Ga", 0.9944, 0.2636, 0.001], ["Ga", 0.2758, 0.9697, 0.0025], ["Ga", 0.028, 0.7211, 0.9943], ["Ga", 0.2519, 0.507, 0.9987], ["Ga", 0.5198, 0.2353, 0.0027], ["Ga", 0.7257, 0.0404, 0.0039], ["Ga", 0.5163, 0.7915, 0.9928], ["Ga", 0.7672, 0.4823, 0.0025], ["O", 0.4608, 0.5337, 0.7146], ["O", 0.0411, 0.4992, 0.7754], ["O", 0.0992, 0.7824, 0.5465], ["Zr", 0.6844, 0.2262, 0.5257], ["O", 0.1602, 0.3068, 0.7644], ["Si", 0.6583, 0.4246, 0.5969], ["O", 0.4406, 0.8039, 0.775], ["Zr", 0.8513, 0.6267, 0.6099], ["O", 0.8071, 0.6305, 0.8079], ["O", 0.0822, 0.669, 0.4567], ["Si", 0.1628, 0.4373, 0.7907], ["O", 0.4996, 0.2054, 0.5392], ["Si", 0.103, 0.8557, 0.7256], ["O", 0.6308, 0.156, 0.4637], ["O", 0.4634, 0.9405, 0.7112], ["O", 0.2869, 0.75, 0.497], ["O", 0.6871, 0.9512, 0.6817], ["Si", 0.3223, 0.0207, 0.5968], ["O", 0.2781, 0.4675, 0.9423], ["O", 0.8358, 0.0631, 0.8337], ["O", 0.445, 0.1101, 0.8824], ["O", 0.0221, 0.7383, 0.9359], ["O", 0.6258, 0.7694, 0.8261], ["O", 0.4437, 0.8777, 0.8857], ["Zr", 0.836, 0.0733, 0.8931], ["Zr", 0.2945, 0.8418, 0.9133], ["Si", 0.3742, 0.6011, 0.6822], ["Si", 0.7111, 0.8856, 0.9252], ["Zr", 0.0354, 0.848, 0.6082], ["Si", 0.5383, 0.2317, 0.7258], ["O", 0.6223, 0.1367, 0.9789], ["O", 0.3547, 0.1098, 0.6337], ["Zr", 0.4445, 0.3995, 0.5343], ["Zr", 0.8103, 0.9243, 0.5368], ["O", 0.7965, 0.4436, 0.7249], ["O", 0.4167, 0.0363, 0.4875], ["O", 0.0878, 0.0715, 0.492], ["Si", 0.7339, 0.385, 0.6848], ["Si", 0.875, 0.3701, 0.9225], ["O", 0.0155, 0.1924, 0.6323], ["O", 0.8765, 0.7821, 0.5716], ["O", 0.8752, 0.3667, 0.9753], ["O", 0.8947, 0.9449, 0.6445], ["O", 0.9581, 0.1729, 0.7237], ["O", 0.0095, 0.6804, 0.6256], ["O", 0.5826, 0.5516, 0.8057], ["O", 0.1473, 0.3643, 0.8351], ["O", 0.2048, 0.988, 0.9499], ["O", 0.3758, 0.8601, 0.9753], ["O", 0.9177, 0.8813, 0.4863], ["Si", 0.1734, 0.2364, 0.8107], ["Zr", 0.9452, 0.3512, 0.7423], ["O", 0.2915, 0.1002, 0.5542], ["Si", 0.6012, 0.9762, 0.7201], ["Zr", 0.7568, 0.5105, 0.5071], ["Si", 0.5669, 0.8814, 0.5747], ["O", 0.1204, 0.5906, 0.9805], ["O", 0.188, 0.9694, 0.6004], ["O", 0.7077, 0.469, 0.6439], ["O", 0.2873, 0.5028, 0.787], ["Si", 0.3743, 0.8416, 0.7315], ["O", 0.7431, 0.4087, 0.9081], ["Si", 0.6543, 0.5194, 0.9168], ["Si", 0.9629, 0.32, 0.6442], ["O", 0.1793, 0.4451, 0.6099], ["Si", 0.335, 0.1966, 0.8734], ["O", 0.6788, 0.6096, 0.8788], ["O", 0.0182, 0.9682, 0.7401], ["O", 0.2401, 0.8824, 0.7401], ["O", 0.4436, 0.9523, 0.5851], ["O", 0.0458, 0.6588, 0.8577], ["Si", 0.1228, 0.0911, 0.928], ["Zr", 0.4598, 0.4787, 0.7722], ["O", 0.4158, 0.5657, 0.55], ["O", 0.7935, 0.095, 0.5301], ["O", 0.7663, 0.7462, 0.6459], ["O", 0.7883, 0.3283, 0.4857], ["O", 0.6485, 0.8951, 0.7581], ["O", 0.2131, 0.1564, 0.896], ["Zr", 0.0914, 0.1064, 0.5502], ["O", 0.3731, 0.3283, 0.8863], ["Si", 0.3856, 0.1422, 0.5177], ["Si", 0.1916, 0.4233, 0.6591], ["O", 0.5199, 0.4005, 0.5928], ["O", 0.9628, 0.8446, 0.8181], ["Zr", 0.0057, 0.8359, 0.8784], ["O", 0.4292, 0.3165, 0.967], ["Si", 0.4205, 0.6578, 0.5885], ["O", 0.1602, 0.5728, 0.5323], ["O", 0.4154, 0.1853, 0.7072], ["O", 0.5345, 0.9805, 0.8215], ["Zr", 0.0269, 0.0624, 0.6808], ["Zr", 0.1125, 0.5837, 0.9148], ["Si", 0.6777, 0.636, 0.8293], ["O", 0.171, 0.8879, 0.8745], ["O", 0.3126, 0.2578, 0.5006], ["O", 0.0579, 0.385, 0.6785], ["O", 0.8989, 0.2668, 0.7899], ["O", 0.6929, 0.5668, 0.9621], ["O", 0.0652, 0.2809, 0.547], ["O", 0.6445, 0.9922, 0.8956], ["O", 0.7083, 0.5403, 0.5706], ["O", 0.8213, 0.8588, 0.8941], ["O", 0.4051, 0.4277, 0.4657], ["Zr", 0.9704, 0.6954, 0.5091], ["Zr", 0.064, 0.4472, 0.5637], ["O", 0.9722, 0.9879, 0.5679], ["O", 0.9224, 0.5667, 0.5518], ["Zr", 0.9734, 0.6797, 0.799], ["O", 0.2958, 0.728, 0.5808], ["O", 0.5102, 0.3145, 0.7654], ["O", 0.6193, 0.8007, 0.9472], ["O", 0.6159, 0.3102, 0.6931], ["Si", 0.4018, 0.401, 0.9286], ["O", 0.7896, 0.6996, 0.497], ["O", 0.6409, 0.5814, 0.4595], ["O", 0.9387, 0.4252, 0.6113], ["O", 0.7276, 0.3095, 0.5793], ["O", 0.1912, 0.111, 0.6908], ["O", 0.0523, 0.7362, 0.7453], ["O", 0.5144, 0.4848, 0.9172], ["O", 0.2615, 0.6759, 0.9077], ["O", 0.8426, 0.2977, 0.6705], ["O", 0.879, 0.2344, 0.907], ["O", 0.0887, 0.1247, 0.8131], ["Si", 0.5159, 0.991, 0.8711], ["O", 0.9253, 0.5183, 0.4803], ["O", 0.7868, 0.9767, 0.9553], ["O", 0.0773, 0.1817, 0.9624], ["O", 0.5333, 0.7456, 0.5847], ["O", 0.6845, 0.9252, 0.6024], ["O", 0.2788, 0.3139, 0.6649], ["Si", 0.2204, 0.7041, 0.5383], ["Si", 0.3076, 0.1779, 0.6751], ["Zr", 0.9416, 0.0902, 0.7848], ["O", 0.4221, 0.6029, 0.6349], ["O", 0.0948, 0.88, 0.6747], ["O", 0.2448, 0.5366, 0.6831], ["O", 0.3639, 0.7351, 0.6985], ["O", 0.0081, 0.0247, 0.9053], ["O", 0.6279, 0.9002, 0.5299], ["Si", 0.5608, 0.8596, 0.796], ["O", 0.6143, 0.1127, 0.7347], ["Si", 0.7609, 0.8886, 0.6449], ["O", 0.6018, 0.4067, 0.5128], ["O", 0.3054, 0.1968, 0.8237], ["O", 0.9841, 0.4537, 0.9107]]}, "structure_after_r2scan": {"lattice_angstrom": [[11.336, 0.0, 0.0], [0.0, 11.336, 0.0], [0.0, 0.0, 32.18]], "sites_fractional": [["Ga", 0.9989, 0.9797, 0.4527], ["Ga", 0.3002, 0.2998, 0.4437], ["Ga", 0.004, 0.5277, 0.4297], ["Ga", 0.2266, 0.7302, 0.4439], ["Ga", 0.5151, 0.0395, 0.4429], ["Ga", 0.7397, 0.2437, 0.4355], ["Ga", 0.5071, 0.5016, 0.4333], ["Ga", 0.721, 0.7122, 0.4429], ["As", 0.1318, 0.3776, 0.401], ["As", 0.3779, 0.1414, 0.3965], ["As", 0.1295, 0.8818, 0.4008], ["As", 0.3715, 0.6316, 0.3972], ["As", 0.628, 0.3738, 0.3908], ["As", 0.8831, 0.1155, 0.4027], ["As", 0.6199, 0.8764, 0.4049], ["As", 0.8642, 0.6374, 0.3896], ["Ga", 0.0017, 0.2465, 0.3556], ["Ga", 0.2513, 0.0057, 0.3544], ["Ga", 0.006, 0.7604, 0.3525], ["Ga", 0.2515, 0.5012, 0.3528], ["Ga", 0.501, 0.2509, 0.3495], ["Ga", 0.7519, 0.9974, 0.3561], ["Ga", 0.5, 0.7557, 0.3542], ["Ga", 0.7505, 0.5009, 0.3492], ["As", 0.125, 0.125, 0.3083], ["As", 0.375, 0.375, 0.3083], ["As", 0.125, 0.625, 0.3083], ["As", 0.375, 0.875, 0.3083], ["As", 0.625, 0.125, 0.3083], ["As", 0.875, 0.375, 0.3083], ["As", 0.625, 0.625, 0.3083], ["As", 0.875, 0.875, 0.3083], ["Ga", 0.0, 0.0, 0.2642], ["Ga", 0.25, 0.25, 0.2642], ["Ga", 0.0, 0.5, 0.2642], ["Ga", 0.25, 0.75, 0.2642], ["Ga", 0.5, 0.0, 0.2642], ["Ga", 0.75, 0.25, 0.2642], ["Ga", 0.5, 0.5, 0.2642], ["Ga", 0.75, 0.75, 0.2642], ["As", 0.125, 0.375, 0.2202], ["As", 0.375, 0.125, 0.2202], ["As", 0.125, 0.875, 0.2202], ["As", 0.375, 0.625, 0.2202], ["As", 0.625, 0.375, 0.2202], ["As", 0.875, 0.125, 0.2202], ["As", 0.625, 0.875, 0.2202], ["As", 0.875, 0.625, 0.2202], ["Ga", 0.0, 0.25, 0.1761], ["Ga", 0.25, 0.0, 0.1761], ["Ga", 0.0, 0.75, 0.1761], ["Ga", 0.25, 0.5, 0.1761], ["Ga", 0.5, 0.25, 0.1761], ["Ga", 0.75, 0.0, 0.1761], ["Ga", 0.5, 0.75, 0.1761], ["Ga", 0.75, 0.5, 0.1761], ["As", 0.125, 0.125, 0.1321], ["As", 0.375, 0.375, 0.1321], ["As", 0.125, 0.625, 0.1321], ["As", 0.375, 0.875, 0.1321], ["As", 0.625, 0.125, 0.1321], ["As", 0.875, 0.375, 0.1321], ["As", 0.625, 0.625, 0.1321], ["As", 0.875, 0.875, 0.1321], ["Ga", 0.0016, 0.9961, 0.087], ["Ga", 0.2503, 0.2456, 0.0876], ["Ga", 0.0025, 0.4998, 0.087], ["Ga", 0.2566, 0.7421, 0.0853], ["Ga", 0.4981, 0.9994, 0.0891], ["Ga", 0.7524, 0.2485, 0.0896], ["Ga", 0.5003, 0.5016, 0.0866], ["Ga", 0.7518, 0.7486, 0.0869], ["As", 0.1283, 0.3712, 0.0434], ["As", 0.3723, 0.1169, 0.0436], ["As", 0.1211, 0.8617, 0.0418], ["As", 0.3903, 0.6259, 0.0363], ["As", 0.6258, 0.3692, 0.0467], ["As", 0.8753, 0.1258, 0.0447], ["As", 0.6277, 0.8824, 0.0453], ["As", 0.8762, 0.6229, 0.0411], ["Ga", 0.9876, 0.2595, 0.0012], ["Ga", 0.2703, 0.966, 0.0026], ["Ga", 0.0222, 0.7171, 0.9946], ["Ga", 0.2457, 0.5009, 0.9987], ["Ga", 0.5142, 0.2326, 0.0034], ["Ga", 0.7188, 0.0385, 0.0033], ["Ga", 0.5083, 0.785, 0.993], ["Ga", 0.7598, 0.4783, 0.0028], ["O", 0.4519, 0.5168, 0.714], ["O", 0.0341, 0.4865, 0.7745], ["O", 0.0866, 0.7678, 0.5454], ["Zr", 0.6754, 0.2123, 0.524], ["O", 0.1541, 0.2939, 0.7632], ["Si", 0.6474, 0.4098, 0.595], ["O", 0.4192, 0.7893, 0.7747], ["Zr", 0.8378, 0.6129, 0.608], ["O", 0.7956, 0.6178, 0.8088], ["O", 0.0769, 0.6621, 0.4547], ["Si", 0.1548, 0.4239, 0.79], ["O", 0.4908, 0.1929, 0.5383], ["Si", 0.0833, 0.8422, 0.7244], ["O", 0.6225, 0.1515, 0.4619], ["O", 0.4398, 0.9173, 0.7083], ["O", 0.2784, 0.7408, 0.4974], ["O", 0.6639, 0.931, 0.6788], ["Si", 0.311, 0.0009, 0.5944], ["O", 0.267, 0.4593, 0.9418], ["O", 0.8301, 0.0542, 0.8337], ["O", 0.4319, 0.0939, 0.8825], ["O", 0.0153, 0.7322, 0.9359], ["O", 0.6092, 0.7539, 0.8238], ["O", 0.4342, 0.8618, 0.8851], ["Zr", 0.8277, 0.0676, 0.8934], ["Zr", 0.2847, 0.8339, 0.9138], ["Si", 0.3585, 0.5786, 0.6825], ["Si", 0.7022, 0.8786, 0.9246], ["Zr", 0.0203, 0.8327, 0.6059], ["Si", 0.5198, 0.2161, 0.7227], ["O", 0.6187, 0.1386, 0.9784], ["O", 0.3467, 0.0789, 0.634], ["Zr", 0.4352, 0.3857, 0.5321], ["Zr", 0.7969, 0.9043, 0.534], ["O", 0.7904, 0.4154, 0.7208], ["O", 0.4084, 0.0261, 0.4862], ["O", 0.0795, 0.0594, 0.493], ["Si", 0.7229, 0.36, 0.6809], ["Si", 0.8654, 0.3639, 0.9233], ["O", 0.0025, 0.172, 0.6281], ["O", 0.8638, 0.7688, 0.5711], ["O", 0.8662, 0.3612, 0.9759], ["O", 0.8758, 0.9298, 0.6434], ["O", 0.9447, 0.162, 0.7222], ["O", 0.996, 0.6656, 0.6242], ["O", 0.5741, 0.533, 0.8058], ["O", 0.1381, 0.3495, 0.8339], ["O", 0.1945, 0.9814, 0.9503], ["O", 0.3693, 0.857, 0.9752], ["O", 0.9117, 0.8697, 0.4842], ["Si", 0.1667, 0.2225, 0.8095], ["Zr", 0.9415, 0.3388, 0.7413], ["O", 0.2822, 0.0896, 0.5539], ["Si", 0.5772, 0.9552, 0.7169], ["Zr", 0.7486, 0.4994, 0.5055], ["Si", 0.5532, 0.8602, 0.5719], ["O", 0.1147, 0.5869, 0.9811], ["O", 0.1761, 0.9517, 0.5978], ["O", 0.6957, 0.4517, 0.6423], ["O", 0.2801, 0.4884, 0.787], ["Si", 0.3519, 0.8216, 0.731], ["O", 0.7337, 0.4026, 0.9086], ["Si", 0.6428, 0.5116, 0.9173], ["Si", 0.9467, 0.2994, 0.6395], ["O", 0.1615, 0.445, 0.6077], ["Si", 0.3251, 0.1844, 0.8735], ["O", 0.6646, 0.6014, 0.8789], ["O", 0.9995, 0.9553, 0.7388], ["O", 0.2197, 0.8679, 0.7395], ["O", 0.4305, 0.9331, 0.5806], ["O", 0.0367, 0.6493, 0.8582], ["Si", 0.1126, 0.0839, 0.9282], ["Zr", 0.4516, 0.4614, 0.7716], ["O", 0.399, 0.549, 0.5498], ["O", 0.7769, 0.075, 0.5276], ["O", 0.751, 0.7292, 0.6443], ["O", 0.7833, 0.3177, 0.4859], ["O", 0.6256, 0.8771, 0.7554], ["O", 0.2011, 0.1469, 0.895], ["Zr", 0.0785, 0.0929, 0.551], ["O", 0.3657, 0.3139, 0.8878], ["Si", 0.3761, 0.1304, 0.5169], ["Si", 0.1756, 0.4024, 0.6548], ["O", 0.5092, 0.3876, 0.591], ["O", 0.9524, 0.8322, 0.8182], ["Zr", 0.997, 0.8272, 0.8786], ["O", 0.4176, 0.3146, 0.9695], ["Si", 0.4043, 0.64, 0.5884], ["O", 0.1482, 0.5607, 0.5294], ["O", 0.3911, 0.1849, 0.7048], ["O", 0.5192, 0.9657, 0.8201], ["Zr", 0.0083, 0.0477, 0.6787], ["Zr", 0.1047, 0.5756, 0.9158], ["Si", 0.6647, 0.6229, 0.8292], ["O", 0.1617, 0.8798, 0.8746], ["O", 0.3058, 0.2476, 0.4998], ["O", 0.0424, 0.3628, 0.6747], ["O", 0.8965, 0.257, 0.7897], ["O", 0.6808, 0.5597, 0.9626], ["O", 0.0565, 0.2681, 0.5461], ["O", 0.6337, 0.9805, 0.8936], ["O", 0.6987, 0.5257, 0.5692], ["O", 0.813, 0.8489, 0.8943], ["O", 0.3978, 0.4199, 0.4648], ["Zr", 0.9627, 0.684, 0.5057], ["Zr", 0.05, 0.4356, 0.5605], ["O", 0.9581, 0.9724, 0.5665], ["O", 0.91, 0.5555, 0.5492], ["Zr", 0.962, 0.6681, 0.7998], ["O", 0.2805, 0.7118, 0.5808], ["O", 0.5009, 0.2975, 0.7634], ["O", 0.6122, 0.7949, 0.9478], ["O", 0.6028, 0.2898, 0.6905], ["Si", 0.3913, 0.392, 0.9293], ["O", 0.7811, 0.6947, 0.4973], ["O", 0.6358, 0.5751, 0.4592], ["O", 0.9255, 0.4077, 0.6078], ["O", 0.7161, 0.2942, 0.5776], ["O", 0.1735, 0.0951, 0.6883], ["O", 0.0326, 0.7228, 0.7442], ["O", 0.5035, 0.4754, 0.9173], ["O", 0.2528, 0.6687, 0.9082], ["O", 0.8235, 0.2704, 0.6628], ["O", 0.8693, 0.2282, 0.9074], ["O", 0.0832, 0.1099, 0.8108], ["Si", 0.5041, 0.976, 0.87], ["O", 0.9162, 0.5117, 0.4773], ["O", 0.7757, 0.9746, 0.9537], ["O", 0.0682, 0.1773, 0.9619], ["O", 0.5183, 0.7263, 0.5845], ["O", 0.669, 0.9069, 0.5998], ["O", 0.2558, 0.2861, 0.6522], ["Si", 0.209, 0.6907, 0.5373], ["Si", 0.2901, 0.1587, 0.671], ["Zr", 0.9322, 0.0797, 0.7842], ["O", 0.4045, 0.5872, 0.6352], ["O", 0.0758, 0.8674, 0.6736], ["O", 0.2356, 0.502, 0.684], ["O", 0.3356, 0.7092, 0.7007], ["O", 0.9981, 0.017, 0.9057], ["O", 0.6154, 0.8753, 0.5273], ["Si", 0.5415, 0.8441, 0.7944], ["O", 0.5865, 0.0921, 0.7308], ["Si", 0.7432, 0.8716, 0.6426], ["O", 0.5938, 0.396, 0.5109], ["O", 0.2989, 0.1865, 0.8235], ["O", 0.9752, 0.4467, 0.9115]]}, "definitions": "The barrier for holes is the channel's valence edge less the insulator's, and that for electrons is the insulator's conduction edge less the channel's. By our own rule, the glass's valence edge passes over one filled level for every 20 anions, which in oxides usually puts it 0.2 to 0.7 eV under the highest, and with nitrogen can put it further. Its conduction edge passes over up to as many empty levels that are spread over fewer than ten atoms.", "run_times": ["r²SCAN and HSE06 on the channel's crystal in our DFT code (8 atoms): 46 s on 16 vCPUs (Intel Xeon).", "melt, quench and vibrations of the glass with PET-MAD, 6 runs (105 atoms): 914 to 1,838 s each on 4 vCPUs (AMD EPYC, Intel Xeon).", "r²SCAN relaxation of the glass in our DFT code, 6 runs (105 atoms): 167 to 313 s each on 16 vCPUs (AMD EPYC).", "levels of the glass in our DFT code, once with HSE06 and twice with dielectric-dependent PBE0, 6 runs (105 atoms): 193 to 270 s each on 16 vCPUs (AMD EPYC).", "melt and quench of the insulator on the channel with PET-MAD, 10 runs (235 atoms): 821 to 1,258 s each on 16 vCPUs (AMD EPYC).", "r²SCAN relaxation of the stack in our DFT code, 10 runs (235 atoms): 200 to 615 s each on 16 vCPUs (AMD EPYC, Intel Xeon)."]}